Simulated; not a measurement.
{"formula": "MnGe", "space_group": "P6_3/mmc", "property": "plasma frequency and Fermi velocity", "method": {"name": "r²SCAN", "program": "The DFT code and BoltzTraP2 26.3.1", "known_error": "In our tests on 28 metals, its plasma frequencies missed the measured ones by 13% in the median and were mostly too high, most of all in the magnets Fe and FeSn, at 1.7 and 2.6 times the measured."}, "notes": ["BoltzTraP2 interpolated the bands from 1328 irreducible k-points. The sums over the Fermi surface are at 300 K, without spin–orbit coupling. The plasma frequency is Drude's, unscreened. All electrons are taken to have one mean free path λ, which isn't calculated. Correlations that make electrons heavier are left out.", "These are the figures of the magnetic order that is given, and can change much with that order.", "The remaining notes are on the crystal's structure and ground state.", "r²SCAN can give a metal moments that are too large, or that the real one lacks, and can choose the wrong order.", "r²SCAN's large moments on Mn made several metals' volumes over 5% too large in our tests."], "structure": {"cell": {"a": 3.59, "c": 5.834}, "sites": [["Mn", "2a", 0, 0, 0], ["Ge", "2c", "1/3", "2/3", 0.25]], "relaxed_in": "r²SCAN", "starting_structure": "a calculated one from the Open Quantum Materials Database"}, "values": {"plasma_frequency_eV": 5.7, "rms_fermi_velocity_1e5_m_per_s": 8.75, "resistivity_times_mean_free_path_1e-16_ohm_m2": 13.8, "lowest_plasma_frequency_eV": 5.22, "highest_plasma_frequency_eV": 5.93, "resistivity_times_mean_free_path_along_best_axis_1e-16_ohm_m2": 12.9, "resistivity_times_mean_free_path_along_worst_axis_1e-16_ohm_m2": 16.1, "spin_polarisation_of_current_percent": 63}, "ground_state": {"method": "r²SCAN", "program": "dft", "energy_above_hull_meV_per_atom": 30, "magnetic_order": "ferromagnetic"}, "notes_on_the_results": {"notes": ["The plasma frequency is 5.93 eV in the ab plane and 5.22 along c, with a root mean square of 5.70.", "The resistivity times λ is 12.9 × 10⁻¹⁶ Ω m² in the ab plane and 16.1 along c, with a harmonic mean of 13.8.", "The mean plasma frequency is 5.15 eV for the majority spin and 2.45 eV for the minority spin, which add in squares. In these sums the two spins have 0.16 and 0.10 states per eV and atom, with root-mean-square velocities of 10.0 and 6.10 × 10⁵ m/s. With one relaxation time, the current's spin polarisation is 63%, in favour of the majority spin.", "The remaining notes are on the crystal's structure and ground state.", "The crystal's relaxation began in space group Pnma with 8 atoms in the primitive cell, and ended within 0.03 Å of the higher symmetry of space group P6_3/mmc."]}, "run_times": {"this_property": ["r²SCAN single point with band energies, 6 runs (4 atoms, 3,456 k-points, spin-polarised): from 12 s (bands at 505 k-points) to 39 s (bands at 664 k-points) on 16 vCPUs, summing to 1.8 min.", "BoltzTraP2, band interpolation and Boltzmann transport, 3 runs (4 atoms, 8 bands): from 23 s (200 irreducible k-points) to 30 s (1,328 irreducible k-points) on 4 vCPUs (AMD EPYC), summing to 77 s.", "Together these used 34 vCPU-minutes."]}}